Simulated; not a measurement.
{"formula": "ZnSnSbAs", "space_group": "Cc", "property": "self-trapping of a carrier as a small polaron", "of": {"carrier": "hole"}, "method": {"name": "r²SCAN+rVV10 supercell at one k-point, searched from several distortions in PBEsol, with the carrier's self-interaction avoided by taking its energy from an orbital of the distorted, neutral cell and its forces from a run with a twentieth of it", "program": "VASP 6.6.1, with our DFT code for the permittivities", "known_error": "In 34 cases in oxides and halides, of which only three were free holes, it agreed with measurement on whether a carrier traps itself."}, "notes": ["The values leave out spin–orbit coupling.", "The remaining notes are on the crystal's structure and ground state.", "The ground state's two gaps alone don't show whether spin–orbit coupling has inverted the bands.", "With spin–orbit coupling a gap in r²SCAN+rVV10 is usually too narrow, unless the bands are inverted, so it needn't be nearer the real one than the gap without."], "caution": "The crystal's structure or ground state is in some doubt; see the notes after the results.", "structure": {"cell": {"a": 8.575, "b": 8.574, "c": 7.418, "beta": 125.18}, "sites": [["Zn", "4a", 0, 0.1393, 0], ["Sn", "4a", 0.025, 0.3851, 0.5], ["Sb", "4a", 0.1249, 0.1114, 0.7507], ["As", "4a", 0.1498, 0.3632, 0.2494]], "relaxed_in": "r²SCAN+rVV10", "starting_structure": "a calculated one from the Open Quantum Materials Database"}, "values": {"trapping_energy_eV": 0.0}, "ground_state": {"method": "r²SCAN+rVV10", "program": "our DFT code", "energy_above_hull_meV_per_atom": 12, "magnetic_order": "none"}, "notes_on_the_results": {"notes": ["The supercell has 48 atoms, and its images lie 11.3 Å apart. In that cell, at one mean-value k-point, away from Γ, VASP relaxed three starting distortions with PBEsol, in which none bound the hole, and then the likeliest of them with r²SCAN+rVV10. In r²SCAN+rVV10, at that k-point, the undistorted cell's highest filled orbital is 34% on Sb, 32% on As, 19% on Zn and 14% on Sn, counting only what lies within spheres about the atoms.", "No self-trapped hole was found. From the likeliest starting structure it spread too far to count as localised in both functionals, even when the forces that it exerts on the atoms were artificially increased. So the trapping energy is given as 0. A large polaron, wider than the cell, isn't ruled out.", "A starting distortion around a single atom was calculated for Sb, As and Sn, and for no other element. The valence-band top is mixed with Zn's 3d levels, which r²SCAN+rVV10 puts too high. That favours a free hole, so a hole that would trap itself may have been missed.", "The remaining notes are on the crystal's structure and ground state.", "In r²SCAN+rVV10, a gap as narrow as this crystal's is often half the real one, or less."]}, "run_times": {"this_property": ["Our DFT code, r²SCAN single point, 2 runs (8 atoms): 11 s (45 k-points) and 29 s (180 k-points) on 4 vCPUs (AMD EPYC).", "Our DFT code, r²SCAN single point with band energies (8 atoms, 5×5×5 k-mesh, bands at 194 k-points): 17 s on 16 vCPUs (AMD EPYC).", "Our DFT code, r²SCAN single point with band energies, 2 runs (8 atoms, 5×5×5 k-mesh): 19 s (bands at 5 k-points) and 26 s (bands at 20 k-points) on 4 vCPUs (AMD EPYC).", "Our DFT code, r²SCAN DFPT permittivity and Born charges with their ground state (8 atoms, 36 k-points): 1.9 min on 16 vCPUs (AMD EPYC).", "Our DFT code, r²SCAN DFPT Γ-point phonons with their ground state (8 atoms, 36 k-points): 28 s on 16 vCPUs (AMD EPYC)."]}}